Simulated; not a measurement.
{"material": "amorphous Zr₀.₇Y₀.₃O₁.₈₅ on Ge", "family": "amorphous insulators on silicon, germanium and other cubic channels", "design": {"channel": "Ge", "host": "Zr", "guest": "Y", "share": 0.3, "nitrogen": 0}, "what": "one cell of amorphous Zr₀.₇Y₀.₃O₁.₈₅", "formula": "Y10Zr24O63", "method": "Quenched from the melt with the learned potential PET-MAD, which also gave the vibrations, and relaxed with its cell in r²SCAN (our DFT code). The gap with vibrations is from one snapshot, so its difference from the gap at rest is noisy. A gap is at Γ. It passes over one filled level for every 20 anions, and up to as many empty ones that are spread over fewer than ten atoms. The optical permittivity is from r²SCAN in VASP.", "check_against_measurements": {"summary": "This method failed its check, against internal photoemission from one group on 12 channels and photoemission from seven groups on silicon. Between channels, a change in the insulator's conduction edge over the channel's valence edge was 0.68 eV off (root mean square), where 0.5 was allowed and predicting no change gives 0.70. A change of insulator was 0.69 eV off for electrons, against 0.64, and 0.87 for holes, against 0.92. Without silica, both were about twice as far off as predicting no change. Against internal photoemission, the conduction edges of insulators other than silica lay 0.5 eV too low on silicon, on average, and 0.5 eV too high on germanium. Barriers for holes were 0.7 eV too high on average, and Al₂O₃'s and HfO₂'s on silicon 0.9 to 2.3 eV too high. Nine of the alloy channels weren't compared, SiGe among them. The channel's gap, which the barrier for electrons subtracts, is unchecked, as are the density, the permittivity and the bonds.", "properties": {}}, "caveats": ["By our own rule, a cell is partly crystallised if its cations' strongest Bragg peak is over half a perfect crystal's. Glassy ones have 0.15 to 0.4 of it, and some lie between.", "The hybrid's gaps of these glasses can miss those of real films by about 2 eV either way. Silica's is 9.9 eV against a measured 8.9 (Afanas'ev and Stesmans, 2000)."], "quench_ps": 13.8, "partly_crystallised": false, "density_g_cm3": 5.32, "optical_permittivity_zz": 4.431, "gap_ev": {"r2scan": 4.151, "hse06": 5.217, "dielectric_dependent_pbe0": 5.752, "dielectric_dependent_pbe0_with_vibrations": 5.609}, "cations": {"Y": {"anions_around": 6.8, "median_bond_angstrom": 2.313}, "Zr": {"anions_around": 6.583, "median_bond_angstrom": 2.129}}, "largest_force_left_ev_angstrom": 0.041, "structure_from_learned_potential": {"lattice_angstrom": [[10.936, 0.0, 0.0], [0.0, 10.936, 0.0], [0.0, 0.0, 10.936]], "sites_fractional": [["Y", 0.3153, 0.4465, 0.7512], ["O", 0.3654, 0.4491, 0.5638], ["O", 0.971, 0.6951, 0.7483], ["O", 0.8875, 0.3729, 0.5846], ["Zr", 0.1512, 0.2629, 0.9392], ["Zr", 0.1262, 0.7339, 0.6385], ["Zr", 0.5992, 0.0714, 0.4447], ["Zr", 0.826, 0.8025, 0.9125], ["O", 0.887, 0.4836, 0.8036], ["O", 0.388, 0.621, 0.1385], ["O", 0.0744, 0.4578, 0.2696], ["Zr", 0.7882, 0.8777, 0.2455], ["O", 0.8573, 0.9357, 0.7774], ["O", 0.9096, 0.2667, 0.322], ["O", 0.2467, 0.907, 0.4201], ["Zr", 0.8573, 0.5718, 0.6348], ["Zr", 0.6224, 0.7514, 0.4675], ["O", 0.1829, 0.3121, 0.121], ["Y", 0.5503, 0.9367, 0.0134], ["O", 0.1751, 0.5795, 0.0304], ["O", 0.8532, 0.2162, 0.7603], ["O", 0.7565, 0.7345, 0.612], ["O", 0.9383, 0.6544, 0.9939], ["O", 0.8113, 0.2254, 0.0899], ["Zr", 0.2663, 0.4758, 0.1778], ["Y", 0.5062, 0.2514, 0.9201], ["O", 0.2724, 0.6898, 0.5384], ["O", 0.6353, 0.8562, 0.8333], ["Zr", 0.2898, 0.7368, 0.9975], ["Y", 0.031, 0.6454, 0.1807], ["Y", 0.026, 0.2434, 0.6555], ["O", 0.2467, 0.0949, 0.0157], ["O", 0.2323, 0.9009, 0.6862], ["O", 0.7174, 0.0498, 0.6029], ["Y", 0.3415, 0.7853, 0.2776], ["Y", 0.3329, 0.1854, 0.2017], ["O", 0.7319, 0.8696, 0.0657], ["Zr", 0.8617, 0.924, 0.5946], ["O", 0.4836, 0.4793, 0.8424], ["O", 0.1926, 0.8809, 0.9308], ["Zr", 0.8014, 0.4918, 0.9846], ["O", 0.0556, 0.5748, 0.551], ["O", 0.4398, 0.0195, 0.8528], ["O", 0.164, 0.8044, 0.1581], ["O", 0.5783, 0.2222, 0.7394], ["Zr", 0.1044, 0.9763, 0.0939], ["Zr", 0.7225, 0.5717, 0.2729], ["O", 0.0149, 0.8394, 0.5216], ["O", 0.1728, 0.0737, 0.2572], ["O", 0.8613, 0.4736, 0.1678], ["O", 0.4509, 0.6967, 0.9214], ["O", 0.9952, 0.399, 0.9889], ["Zr", 0.6603, 0.2233, 0.1869], ["O", 0.0244, 0.1563, 0.0456], ["Zr", 0.9585, 0.4102, 0.4161], ["Zr", 0.9763, 0.3076, 0.1562], ["O", 0.1243, 0.3882, 0.7919], ["O", 0.7331, 0.6407, 0.883], ["O", 0.2266, 0.6178, 0.3081], ["O", 0.317, 0.2608, 0.8482], ["O", 0.4762, 0.0266, 0.5977], ["O", 0.6507, 0.2521, 0.4979], ["O", 0.8673, 0.7135, 0.2525], ["O", 0.692, 0.0613, 0.2757], ["O", 0.6507, 0.3826, 0.985], ["Zr", 0.258, 0.0217, 0.8361], ["O", 0.2077, 0.6307, 0.7913], ["Y", 0.8678, 0.1037, 0.9236], ["Y", 0.5104, 0.3823, 0.4257], ["O", 0.6356, 0.3883, 0.2639], ["Zr", 0.0803, 0.9865, 0.3989], ["O", 0.4902, 0.8816, 0.4052], ["Zr", 0.5119, 0.532, 0.0214], ["O", 0.9538, 0.9244, 0.0002], ["O", 0.3268, 0.3906, 0.3291], ["O", 0.5833, 0.5774, 0.4144], ["Zr", 0.6057, 0.0262, 0.7498], ["O", 0.6468, 0.7524, 0.2797], ["O", 0.389, 0.8651, 0.1033], ["Zr", 0.2231, 0.5087, 0.4623], ["O", 0.6844, 0.49, 0.6622], ["O", 0.6675, 0.5903, 0.0959], ["O", 0.5125, 0.1473, 0.0992], ["O", 0.4077, 0.3864, 0.0787], ["O", 0.7493, 0.8983, 0.4368], ["O", 0.986, 0.0728, 0.5354], ["Y", 0.5818, 0.6582, 0.7619], ["O", 0.9689, 0.9466, 0.2605], ["O", 0.4802, 0.1791, 0.3491], ["Zr", 0.0497, 0.5547, 0.8698], ["O", 0.1037, 0.1291, 0.8091], ["O", 0.1187, 0.3492, 0.5007], ["Zr", 0.3701, 0.8794, 0.559], ["O", 0.8332, 0.5478, 0.4331], ["O", 0.6656, 0.0866, 0.9167], ["Zr", 0.7212, 0.306, 0.6615], ["O", 0.5003, 0.7596, 0.6118]]}, "structure_after_r2scan": {"lattice_angstrom": [[10.603, -0.123, -0.286], [-0.123, 10.644, -0.749], [-0.286, -0.749, 11.365]], "sites_fractional": [["Y", 0.3303, 0.3606, 0.7035], ["O", 0.3677, 0.4459, 0.5433], ["O", 0.9599, 0.6577, 0.7579], ["O", 0.8855, 0.3713, 0.5967], ["Zr", 0.1625, 0.2724, 0.9457], ["Zr", 0.1323, 0.7057, 0.6558], ["Zr", 0.556, 0.0986, 0.4701], ["Zr", 0.8173, 0.7945, 0.9204], ["O", 0.8619, 0.4517, 0.8154], ["O", 0.4078, 0.654, 0.1111], ["O", 0.0927, 0.4367, 0.3208], ["Zr", 0.7841, 0.8866, 0.2576], ["O", 0.8368, 0.9331, 0.7791], ["O", 0.9022, 0.2559, 0.3024], ["O", 0.2128, 0.9211, 0.4099], ["Zr", 0.8354, 0.5801, 0.6161], ["Zr", 0.6192, 0.7904, 0.471], ["O", 0.1945, 0.3425, 0.1247], ["Y", 0.5481, 0.9312, 0.0091], ["O", 0.1779, 0.5717, 0.0248], ["O", 0.8329, 0.1878, 0.7472], ["O", 0.7293, 0.736, 0.6202], ["O", 0.9296, 0.644, 0.9952], ["O", 0.8041, 0.2589, 0.0813], ["Zr", 0.3134, 0.5014, 0.1555], ["Y", 0.5181, 0.2267, 0.9317], ["O", 0.2723, 0.7017, 0.5304], ["O", 0.6419, 0.8374, 0.8437], ["Zr", 0.2769, 0.7399, 0.9825], ["Y", 0.0399, 0.6559, 0.1795], ["Y", 0.0076, 0.2239, 0.6682], ["O", 0.2607, 0.1187, 0.0155], ["O", 0.2138, 0.8961, 0.6868], ["O", 0.6767, 0.9911, 0.5816], ["Y", 0.3424, 0.8217, 0.2584], ["Y", 0.353, 0.2091, 0.2008], ["O", 0.7307, 0.8635, 0.0765], ["Zr", 0.8713, 0.9096, 0.6022], ["O", 0.4545, 0.4915, 0.8036], ["O", 0.1893, 0.8932, 0.9291], ["Zr", 0.8062, 0.4731, 0.9928], ["O", 0.1047, 0.5231, 0.5558], ["O", 0.4452, 0.0019, 0.8463], ["O", 0.1593, 0.8134, 0.1369], ["O", 0.5739, 0.1904, 0.7456], ["Zr", 0.1161, 0.9906, 0.0865], ["Zr", 0.7333, 0.5824, 0.2799], ["O", 0.9789, 0.7587, 0.5742], ["O", 0.1925, 0.0964, 0.2491], ["O", 0.896, 0.4879, 0.1705], ["O", 0.449, 0.7242, 0.9136], ["O", 0.9969, 0.3796, 0.9794], ["Zr", 0.7018, 0.2152, 0.2176], ["O", 0.0325, 0.1627, 0.0565], ["Zr", 0.9739, 0.3814, 0.4432], ["Zr", 0.9931, 0.3248, 0.1657], ["O", 0.1397, 0.377, 0.7881], ["O", 0.6916, 0.6249, 0.9051], ["O", 0.2372, 0.6373, 0.2843], ["O", 0.3182, 0.2215, 0.8343], ["O", 0.4, 0.0831, 0.5752], ["O", 0.6395, 0.2609, 0.5432], ["O", 0.8714, 0.7173, 0.253], ["O", 0.6886, 0.0577, 0.3117], ["O", 0.6521, 0.3796, 0.9041], ["Zr", 0.2589, 0.025, 0.8358], ["O", 0.1962, 0.6484, 0.8151], ["Y", 0.8769, 0.109, 0.9188], ["Y", 0.5448, 0.4066, 0.4476], ["O", 0.6647, 0.3848, 0.2891], ["Zr", 0.0864, 0.0561, 0.3903], ["O", 0.4713, 0.8988, 0.4134], ["Zr", 0.5272, 0.5575, 0.9758], ["O", 0.949, 0.9285, 0.9944], ["O", 0.3697, 0.4254, 0.3035], ["O", 0.5979, 0.6022, 0.422], ["Zr", 0.6173, 0.9952, 0.7511], ["O", 0.6347, 0.7583, 0.281], ["O", 0.3797, 0.9045, 0.1041], ["Zr", 0.2459, 0.5273, 0.4322], ["O", 0.6639, 0.4996, 0.6455], ["O", 0.6649, 0.5409, 0.1088], ["O", 0.5387, 0.1563, 0.1135], ["O", 0.424, 0.402, 0.0349], ["O", 0.7929, 0.8578, 0.4365], ["O", 0.9924, 0.0361, 0.5508], ["Y", 0.555, 0.667, 0.7365], ["O", 0.9653, 0.9755, 0.2623], ["O", 0.4742, 0.2026, 0.359], ["Zr", 0.0425, 0.5363, 0.8675], ["O", 0.0825, 0.1257, 0.825], ["O", 0.0964, 0.241, 0.4907], ["Zr", 0.3368, 0.904, 0.5524], ["O", 0.8517, 0.5342, 0.4367], ["O", 0.6726, 0.0761, 0.9223], ["Zr", 0.7111, 0.3255, 0.7197], ["O", 0.4971, 0.8284, 0.6304]]}, "run_times": ["r²SCAN and HSE06 on the channel's crystal in our DFT code (8 atoms): 44 s on 16 vCPUs (Intel Xeon).", "melt, quench and vibrations of the glass with PET-MAD, 6 runs (97 atoms): 1,928 to 1,986 s each on 4 vCPUs (AMD EPYC).", "r²SCAN relaxation of the glass in our DFT code, 6 runs (97 atoms): 87 to 364 s each on 16 vCPUs (AMD EPYC, Intel Xeon).", "levels of the glass in our DFT code, once with HSE06 and twice with dielectric-dependent PBE0, 6 runs (97 atoms): 186 to 723 s each on 16 vCPUs (AMD EPYC, Intel Xeon).", "melt and quench of the insulator on the channel with PET-MAD, 10 runs (218 atoms): 545 to 1,784 s each on 16 vCPUs (AMD EPYC, Intel Xeon).", "r²SCAN relaxation of the stack in our DFT code, 10 runs (218 atoms): 170 to 434 s each on 16 vCPUs (AMD EPYC, Intel Xeon)."]}